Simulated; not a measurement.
{"formula": "Bi4V2O11", "space_group": "Cm", "property": "Pockels effect", "method": {"name": "r²SCAN perturbation theory for χ⁽²⁾, the Raman tensors, the Born charges and the vibrations at Γ, in a clamped cell at 0 K and at low optical frequency", "program": "The DFT code, with our own scripts for combining those by Veithen, Gonze and Ghosez's formula", "known_error": "In our tests on ten bulk crystals with gaps over 1.5 eV in r²SCAN, a main entry was typically 16% from the measured one and 0.6 to 1.3 times it, but three or four times off against films of AlN and GaN, and other entries were rougher."}, "notes": ["r is in Voigt's notation, with x along a, y along b and z normal to both. Symmetry gives the entries that aren't listed, and all change sign in the inverted crystal.", "Each largest value is over all polarisations of the light and directions of the field. The field's sense, which isn't given, is the one that makes r positive, and its parts' signs follow that.", "A field E changes the refractive index n by −n³rE/2.", "The electrons' and the ions' parts are given for the six largest entries only.", "Where a cation has a lone pair, as Pb, Bi and Sn can, r²SCAN can greatly overstate the polar distortion, as it did in PbTiO₃ and Sn₂P₂S₆.", "The tests that give the known error had no compound of Bi.", "The values leave out spin–orbit coupling.", "The remaining notes are on the crystal's structure and ground state.", "With spin–orbit coupling a gap in r²SCAN is usually too narrow, so it needn't be nearer the real one than the gap without."], "caution": "The crystal's structure or ground state is in some doubt; see the notes after the results.", "values": {"largest_r_pm_per_V": 11.2, "largest_n3r_pm_per_V": 143, "largest_n3r_over_the_permittivity_along_the_field_pm_per_V": 4.52, "of_the_largest_r": {"light_polarised": "at θ = 74° from z and φ = 136° from x", "field": "at θ = 87° from z and φ = 130° from x", "electrons_part_pm_per_V": 1.12, "ions_part_pm_per_V": 10.1, "clamped_permittivity_along_the_field": 32.4, "vibrations_that_give_most": [{"frequency_cm-1": 74, "part_pm_per_V": 2.22, "kinetic_energy": "90% on Bi"}, {"frequency_cm-1": 111, "part_pm_per_V": 1.98, "kinetic_energy": "47% on Bi, 34% on O and 19% on V"}, {"frequency_cm-1": 117, "part_pm_per_V": 1.69, "kinetic_energy": "49% on Bi, 34% on O and 16% on V"}]}, "of_the_largest_n3r_over_the_permittivity": {"light_polarised": "at θ = 71° from z and φ = 132° from x", "field": "at θ = 75° from z and φ = 130° from x", "refractive_index": 2.334, "r_pm_per_V": 11.0, "electrons_part_pm_per_V": 1.14, "ions_part_pm_per_V": 9.87, "clamped_permittivity_along_the_field": 30.9, "vibrations_that_give_most": [{"frequency_cm-1": 74, "part_pm_per_V": 2.31, "kinetic_energy": "90% on Bi"}, {"frequency_cm-1": 117, "part_pm_per_V": 1.62, "kinetic_energy": "49% on Bi, 34% on O and 16% on V"}]}, "r_pm_per_V": {"r11": -9.54, "r62": -7.08, "r33": 6.96, "r21": -5.98, "r42": 5.49, "r31": -2.13, "r23": 2.12, "r13": -1.68, "r51": -0.41, "r53": 0.4}, "electrons_parts_pm_per_V": {"r11": -0.95, "r62": -0.72, "r33": 1.19, "r21": -0.7, "r42": 0.81, "r31": 0.3}, "ions_parts_pm_per_V": {"r11": -8.59, "r62": -6.37, "r33": 5.77, "r21": -5.28, "r42": 4.68, "r31": -2.42}, "refractive_indices_for_light_polarised": {"at θ = 54° from z and φ = 180° from x": 2.322, "along b": 2.344, "at θ = 36° from z and φ = 0° from x": 2.39}}, "measured": ["Measured on Bi2VO5.5 (alloy): refractive index 2.4 (film, at 532 nm)."], "structure": {"cell": {"a": 5.68, "b": 15.153, "c": 5.63, "beta": 92.21}, "sites": [["Bi", "4b", 0, 0.1612, 0], ["Bi", "4b", 0.0706, 0.3238, 0.4774], ["V", "2a", 0.0725, 0, 0.5125], ["V", "2a", 0.502, 0, 0.9422], ["O", "2a", 0.2795, 0, 0.119], ["O", "2a", 0.3731, 0, 0.6435], ["O", "2a", 0.9185, 0, 0.7546], ["O", "4b", 0.132, 0.3988, -0.0022], ["O", "4b", 0.3007, 0.2471, 0.2246], ["O", "4b", 0.3202, 0.2501, 0.7071], ["O", "4b", 0.4914, 0.4023, 0.3817]], "relaxed_in": "r²SCAN", "starting_structure": "a calculated one from the Alexandria database"}, "ground_state": {"method": "r²SCAN", "program": "dft", "energy_above_hull_meV_per_atom": 17, "magnetic_order": "none"}, "notes_on_the_results": {"notes": ["The electrons' response keeps r²SCAN's own gap, which is about 2.8 eV on its k-mesh, though a mesh can miss the band edges. The cell is clamped, as above its acoustic resonances, so the part that a piezoelectric strain adds is left out.", "The product n³r is largest for about the same light and field as r.", "The remaining notes are on the crystal's structure and ground state.", "The crystal's relaxation moved far from the starting structure.", "Such an estimate is often off by about 10 meV per atom. The estimate rests on a structure that a learned potential relaxed, and DFT didn't.", "Another structure of this formula, one from the Materials Project in space group P2_1/c, lies 11 meV per atom below the crystal.", "Without spin–orbit coupling, a wide gap in r²SCAN of an oxide of Bi is typically within about 10% of the measured edge of absorption."]}, "run_times": {"this_property": ["r²SCAN DFPT Raman tensors and χ⁽²⁾ with their ground state (17 atoms, 4×4×4 k-mesh, further k-points of its own for the field's response): 2.1 min on 16 vCPUs (AMD EPYC).", "r²SCAN DFPT Γ-point phonons, permittivity and Born charges with their ground state (17 atoms, 75 k-points, further k-points of its own for the field's response): 86 s on 16 vCPUs (AMD EPYC).", "Together these used 56 vCPU-minutes."]}}